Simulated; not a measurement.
{"formula": "Rb2CoI5", "space_group": "I4mm", "property": "relaxed structure and formation energy", "method": {"name": "r²SCAN+U+rVV10 (U = 2.3 eV on Co)", "program": "dft", "known_error": "On oxides and halides with a U in our tests, it missed measured formation enthalpies by 0.03 eV per atom and volumes by 2% on average. Its competing phases and elements may have used any of our builds. Put on one zero, their energies agreed within 0.13 meV per atom in nine of ten, but about one magnetic run in fifty ended in another state."}, "notes": ["A learned potential took the relaxation's first steps, and DFT finished it. No distortion of lower symmetry was looked for, except any that an order of spins or orbitals brings, so the crystal may be unstable against one.", "The values with spin–orbit coupling rest on a further run, with no atom moved and the spins started along c. All the others leave it out.", "The hull is built from a list of measured and predicted phases of these elements, in the same method. Most of those were relaxed by a learned potential and then loosely by DFT, which in a few left the potential's cell as it was.", "The energies of the metals with a U, and of O₂, F₂ and Cl₂, each have a shift that is fitted to measured formation enthalpies.", "A label such as I1 counts that element's sites, in the structure's order.", "The formation energy is relative to bcc Rb, Co's fitted energy and solid I₂.", "Our list of phases has no other structure of this formula, so none was compared.", "r²SCAN+U+rVV10 can choose the wrong magnetic order, or give one to a crystal that really has none."], "caution": "Some of these results are doubtful; see the notes after them.", "values": {"formation_energy_eV_per_atom": -0.889, "energy_above_hull_meV_per_atom": 103, "band_gap_eV": 0.0, "states_at_fermi_level_per_eV_per_atom": 0.09, "unenhanced_sommerfeld_coefficient_mJ_per_K2_per_mol_of_atoms": 0.22, "density_g_per_cm3": 4.28, "volume_Å3_per_atom": 41.91, "magnetic_order": "ferromagnetic", "kind_of_order_is_decided_in_this_method": true, "net_moment_μB_per_formula_unit": 2.0, "formation_energy_with_spin_orbit_eV_per_atom": -0.882, "band_gap_with_spin_orbit_eV": 0.0, "states_at_fermi_level_with_spin_orbit_per_eV_per_atom": 0.13, "dimensions_of_bonding": 3, "is_polar": true, "nearest_neighbours_Å": {"Co–I": 2.68, "Rb–I": 3.81}, "neighbours": {"Rb": "10 I (4 at 3.81, 4 at 3.83 and 2 at 4.27 Å)", "Co": "5 I at 2.68 Å [CoI₅ square pyramid]", "I1": "1 Co at 2.68 Å and 4 Rb at 4.27 Å", "I2": "1 Co at 2.68 Å and 4 Rb (2 at 3.81 and 2 at 3.83 Å)"}, "lowest_mixture_of_other_formulas": [{"formula": "Rb2CoI4", "space_group": "P2_1/m", "share_of_atoms": 0.656, "formation_energy_eV_per_atom": -1.127, "structure_is_from": "the Materials Project"}, {"formula": "RbI3", "space_group": "Pnma", "share_of_atoms": 0.25, "formation_energy_eV_per_atom": -0.905, "structure_is_from": "the Materials Project"}, {"formula": "CoI2", "space_group": "P-3m1", "share_of_atoms": 0.094, "formation_energy_eV_per_atom": -0.276, "structure_is_from": "the Materials Project"}], "energy_above_that_mixture_meV_per_atom": 103}, "structure": {"cell": {"a": 8.413, "c": 9.474}, "sites": [["Rb", "4b", 0, 0.5, 0], ["Co", "2a", 0, 0, 0.2031], ["I", "2a", 0, 0, 0.92], ["I", "8c", 0.222, 0.222, 0.2519]], "relaxed_in": "r²SCAN+U+rVV10 (U = 2.3 eV on Co)", "before_relaxation": {"source": "a guess, made by putting other elements into a known structure and scaling its cell", "space_group": "I4mm", "cell": {"a": 8.411, "c": 10.228}, "sites": [["Rb", "4b", 0, 0.5, 0], ["Co", "2a", 0, 0, 0.206], ["I", "2a", 0, 0, 0.9463], ["I", "8c", 0.2215, 0.2215, 0.254]]}}, "notes_on_the_results": {"notes": ["The states at the Fermi level are averaged over about 0.1 eV. Its bands overlap so little that this average may be what gives it most of them, so they and the Sommerfeld coefficient are only rough.", "Occupations of the d shells' natural orbitals, out of 1 for each spin, with U = 2.3 eV on Co: Co, majority 1.00 × 3, 0.99, 0.93 and minority 0.99 × 2, 0.33, 0.13, 0.06.", "The electrons with a U may settle in several states, and this is the lowest that a search found in this cell. The orbitals with a U have less symmetry than the starting structure, and the atoms were free to follow.", "It has no gap, as the valence and conduction bands overlap, by at least 0.09 eV.", "With spin–orbit coupling it has no gap, as the valence and conduction bands, of both spins together, overlap by at least 0.12 eV. Without it there is none, as they overlap by at least 0.09 eV. The two overlaps come from different k-points, so a change in them needn't all be the coupling's.", "The crystal comes out as a metal with its U, which suits insulators: a U favours moments, and an order of charges or orbitals that would open a gap can be missed."]}, "run_times": {"relaxation_and_ground_state": ["The learned potential PET-OMat, first guess at the structure, which DFT may not use (8 atoms): 9 s on 4 vCPUs (Intel Xeon).", "r²SCAN+U+rVV10 single point, 11 runs: from 10 s (8 atoms, 16 k-points, spin-polarised, light settings) to 57 s (16 atoms, 32 k-points, spin-polarised, light settings) on 4 vCPUs (Intel Xeon), summing to 5.1 min.", "r²SCAN+U+rVV10 single point, 4 runs (spin-polarised, light settings): from 14 s (16 atoms, 32 k-points) to 63 s (32 atoms, 16 k-points) on 16 vCPUs (Intel Xeon), summing to 1.9 min.", "r²SCAN+U+rVV10 search for the lowest filling of the orbitals, 2 runs (8 atoms, 2×2×2 k-mesh, spin-polarised, light settings): 23 s to 5.7 min each on 4 vCPUs (Intel Xeon).", "r²SCAN+U+rVV10 relaxation, 5 runs (spin-polarised): from 38 s (8 atoms, 75 k-points, 7 steps) to 1.8 min (16 atoms, 144 k-points, 4 steps) on 16 vCPUs (Intel Xeon), summing to 6.0 min.", "r²SCAN+U+rVV10 single point with band energies, 4 runs (8 atoms, 288 k-points, spin-polarised): from 30 s (bands at 27 k-points) to 63 s (bands at 153 k-points) on 16 vCPUs (Intel Xeon), summing to 2.9 min.", "r²SCAN+U+rVV10 single point with density of states (8 atoms, 4×4×4 k-mesh, 8×8×8 k-mesh for the density of states, spin-polarised): 29 s on 16 vCPUs (Intel Xeon).", "r²SCAN+U+rVV10+SOC single point with density of states (8 atoms, 4×4×4 k-mesh, 8×8×8 k-mesh for the density of states): 64 s on 16 vCPUs (Intel Xeon).", "r²SCAN+U+rVV10+SOC single point with band energies (8 atoms, 4×4×4 k-mesh, bands at 13 k-points): 33 s on 16 vCPUs (Intel Xeon).", "Together these used 4.2 vCPU-hours."]}}